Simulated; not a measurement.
{"formula": "BaAgMgCl6", "space_group": "C2", "property": "refractive index and optical absorption", "method": {"name": "r²SCAN+rVV10 by independent particles, moved to HSE06's gap, without excitons, local fields, phonons or spin–orbit coupling", "program": "dft", "known_error": "We have no test on magnets, and in our tests on 54 other crystals with direct gaps over 1.2 eV, it missed the refractive index measured below the gap by 3% on average."}, "notes": ["The onsets share the error of HSE06's gap. We have no test on such magnets, and in our tests on 44 magnetic insulators of 3d metals HSE06 missed the measured gap by 0.7 eV on average.", "The remaining notes are on the crystal's structure and ground state.", "Without a U, the gap in r²SCAN+rVV10 of a compound with moments on an open d shell can be several times too narrow.", "r²SCAN+rVV10 can choose the wrong magnetic order, or give one to a crystal that really has none."], "caution": "Some of these results are doubtful; see the notes after them.", "structure": {"cell": {"a": 6.924, "b": 10.934, "c": 6.563, "beta": 94.31}, "sites": [["Ag", "2a", 0, 0, 0], ["Ba", "2b", 0, 0.678, 0.5], ["Mg", "2a", 0, 0.3436, 0], ["Cl", "4c", 0.1192, 0.1676, 0.2273], ["Cl", "4c", 0.171, 0.4781, 0.2467], ["Cl", "4c", 0.1963, 0.8449, 0.197]], "relaxed_in": "r²SCAN+rVV10", "starting_structure": "a calculated one from the Alexandria database"}, "values": {"refractive_index_at_long_wavelengths": 1.89, "electronic_permittivity": 3.57, "refractive_index_at_589_nm": 1.93, "refractive_index_at_589_nm_by_polarisation": {"at 36° from a": 1.62, "at 41° from c": 1.95, "along b": 2.17}, "birefringence_at_long_wavelengths": 0.266, "birefringence_at_589_nm": 0.544, "abbe_number": null, "onset_of_direct_absorption_at_1_per_μm_eV": 1.67, "onset_above_band_gap_eV": 0.16, "onset_of_direct_absorption_at_10_per_μm_eV": 1.82, "direct_absorption_at_589_nm_per_μm": 0.52, "efficiency_of_an_ideal_solar_cell_0.5_μm_thick_by_direct_absorption_percent": 20.7}, "ground_state": {"method": "r²SCAN+rVV10", "program": "dft", "energy_above_hull_meV_per_atom": 66, "magnetic_order": "antiferromagnetic"}, "notes_on_the_results": {"notes": ["Every transition is moved up by 0.96 eV, which makes the least direct gap 1.67 eV, as in HSE06. The band gap in HSE06 is 1.51 eV, and without phonons nothing is absorbed between the two.", "The transition across r²SCAN+rVV10's least direct gap is weak: its Kane energy 2|p|²/m is 0.01 eV, as a mean over polarisations. No transition at that point up to 3.0 eV higher has a mean Kane energy of 1 eV.", "Up to 9 eV, the mean ε₂, smoothed by 0.1 eV, has 5 peaks, of which the lowest in energy and the most prominent are 1.1 at 1.8 eV, 2.0 at 2.6 eV, 1.3 at 4.1 eV and 3.3 at 8.4 eV.", "Light of 589 nm lies above the direct gap, so the index there is the real part of a complex one, which we haven't tested and which can change fast with the wavelength. The mean index rises by 0.6362 from 656 to 486 nm, for an Abbe number of 1.5, which doesn't count, since the crystal absorbs at or near those wavelengths.", "Sunlight (AM1.5G) offers 28.6 mA/cm² above the band gap of 1.51 eV, of which a film 500 nm thick on a mirror, with no reflection at its front, absorbs 18.7 by direct transitions. With only the radiative loss of a perfect absorber with that gap, a film's efficiency would be 20.7%. That is as uncertain as the absorption near the edge.", "The shift exceeds the gap that it corrects, so the strength of the absorption near the edge is uncertain. Where that absorption is strong, the index is uncertain too, even at long wavelengths. In a magnet one shift for all transitions is crude, and those within an ion's own shell, which colour many such crystals, are missing."]}, "run_times": {"this_property": ["HSE06 single point with band energies (18 atoms, 18 k-points, bands at 5 k-points, spin-polarised): 73 s on 16 vCPUs (Intel Xeon).", "r²SCAN+rVV10 single point with independent-particle optics (18 atoms, 96 k-points, 48-point k-mesh for the optics, 180 bands, k·p interpolation between the k-points, spin-polarised): 2.2 min on 16 vCPUs (Intel Xeon).", "r²SCAN+rVV10 single point with independent-particle optics (18 atoms, 96 k-points, 1 k-point for the optics, 38 empty bands, spin-polarised): 75 s on 16 vCPUs (Intel Xeon).", "Together these used 75 vCPU-minutes."]}}